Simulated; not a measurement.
{"formula": "KI", "space_group": "Fm-3m", "property": "a first look at the mean thermal expansion and, from orthorhombic up, each axis's", "method": {"name": "quasi-harmonic phonons in a learned potential, starting from the crystal as relaxed in r²SCAN+rVV10", "program": "the learned potential PET-OMAD", "settings": {"potential": "PET-OMAD"}, "run_in": "PET-OMAD", "by_quantity": ["bulk modulus: PET-OMAD, Reuss's bound at 300 K, on a structure that the potential relaxed and DFT didn't", "Grüneisen parameter, linear thermal expansion: PET-OMAD, quasi-harmonic to first order, on a structure that the potential relaxed and DFT didn't, at 300 K", "heat capacity: PET-OMAD, quasi-harmonic to first order, at constant pressure, on a structure that the potential relaxed and DFT didn't, at 300 K"], "in_general": "The potential, not DFT, relaxes the crystal, whose phonons are calculated with it pulled and pushed. Grüneisen's relation gives the expansion, at the volume of 0 K. A potential's phonons can change erratically with strain. Which axis expands most is often wrong. The potential gives the forces and stresses. Our own scripts relax the crystal and take its compliance and force constants by finite differences, phonopy interpolates those, and the scripts sum over the modes.", "caveats": ["This first-order formula was chosen here over the full quasi-harmonic one because it matched measured expansions better, and this crystal may have been among those compared."]}, "values": {"mean_linear_thermal_expansion_at_300_K_by_a_learned_potential_in_10⁻⁶/K": 54.3, "mean_linear_thermal_expansion_from_300_to_1000_K_by_a_learned_potential_in_10⁻⁶/K": null, "mean_Grüneisen_parameter_at_300_K_by_a_learned_potential": 1.9, "thermal_pressure_coefficient_at_300_K_by_a_learned_potential_in_MPa/K": 1.79, "Reuss_bulk_modulus_at_300_K_by_a_learned_potential_in_GPa": "10.0 (and 11.3 at 0 K without vibrations)", "heat_capacity_at_constant_pressure_at_300_K_by_a_learned_potential_in_J/(K·mol_of_atoms)": 27.0, "thermal_expansion_along_a_at_300_K_by_a_learned_potential_in_10⁻⁶/K": 54.3, "thermal_expansion_along_b_at_300_K_by_a_learned_potential_in_10⁻⁶/K": 54.3, "thermal_expansion_along_c_at_300_K_by_a_learned_potential_in_10⁻⁶/K": 54.3}, "structure": {"cell": {"a": 7.006}, "sites": [["K", "4a", 0, 0, 0], ["I", "4b", 0.5, 0.5, 0.5]], "relaxed_in": "r²SCAN+rVV10", "starting_structure": "a measured one from the Crystallography Open Database"}, "notes_on_the_results": {"notes": ["Thermal expansion, quasi-harmonic to first order, in the learned potential PET-OMAD, which learned PBEsol. The potential itself relaxed the crystal, to 42.98 Å³ per atom, and every value here is for that structure, which DFT didn't relax. The phonons are on a dense mesh, with the crystal pulled and pushed a little. It leaves out electrons, spins, defects, melting and other changes of phase, and any anharmonicity beyond the modes' shift with strain.", "At 300 K the mean linear coefficient is 54.3 × 10⁻⁶/K. The mean coefficient is 49.1 at 100 K and 53.4 at 200 K. By 400 K its mean length has changed by over 1.7%, beyond which this first-order theory isn't trusted. At face value, and if the crystal stays solid, it gives an average of 54.8 from 300 to 1000 K, which isn't counted as a result. The modes and the stiffness are kept as at 0 K, so a real crystal's coefficient usually rises further when hot.", "At 300 K the coefficient is the mean Grüneisen parameter, 1.90, times the heat capacity, 0.94 J/(K cm³), over three times the bulk modulus, 11.0 GPa by Reuss's bound, all at the volume that zero-point motion gives at 0 K. The first two multiply to the thermal pressure coefficient, by which the pressure rises at fixed volume: 1.79 MPa/K.", "The lower half of the modes, at 41 cm⁻¹ on average and with 88% of their kinetic energy on I, have a Grüneisen parameter of 1.21, and add 17.5 × 10⁻⁶/K to the mean coefficient. For the upper half (95 cm⁻¹, 88% on K) those are 2.60 and 36.8.", "Zero-point motion changes the static crystal's volume by +0.93%, and warming to 300 K by a further +4.16%. That takes the bulk modulus from the static crystal's 11.3 GPa to 10.0. The heat capacity at 300 K is 24.7 J/(K·mol of atoms) at constant volume, and 27.0 at constant pressure."]}, "run_times": {"this_calculation": ["The learned potential PET-OMAD, relaxation (2 atoms): 10 s on 4 vCPUs (AMD EPYC).", "The learned potential PET-OMAD, relaxation, and quasi-harmonic phonons in supercells (2-atom unit cell): 33 s on 4 vCPUs (AMD EPYC).", "Together these used 2.9 vCPU-minutes."]}}